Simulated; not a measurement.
{"formula": "Fe4BiAs12", "space_group": "Im-3", "property": "magnetic ground state among collinear orders", "method": {"name": "r²SCAN", "program": "dft", "known_error": "On metals of V to Ni other than oxides and halides in our tests, it told rightly whether a magnet has a net moment or is an antiferromagnet in 82 of 96, made strong magnets' net moments 14% too large on average, and gave moments to 13 of 22 that have no magnetic order. Its competing phases and elements may have used any of our builds. Put on one zero, their energies agreed within 0.13 meV per atom in nine of ten, but about one magnetic run in fifty ended in another state."}, "notes": ["The moments are spins alone, and a site's is that within a sphere whose radius is about 0.4 of its atom's shortest bond.", "The values with spin–orbit coupling rest on a further run, with no atom moved and the spins started along c. All the others leave it out.", "r²SCAN puts the magnetic metals Cr, Fe and Co too low in energy beside many of their compounds, so one that has been made can seem unstable, most of all where that element is among its competing phases.", "Plain r²SCAN's moments in the antiferromagnetic metals that we tested were about right where the measured ones are large, but 1 to 2 μB too high where those are about 2 μB or less. Plain r²SCAN also gives moments, small or large, to many metals that have no magnetic order."], "caution": "Some of these results are doubtful; see the notes after them.", "values": {"magnetic_order": "antiferromagnetic", "kind_of_order_is_decided_in_this_method": true, "net_moment_μB_per_formula_unit": 0.0, "site_moments_μB": {"Fe": [1.35, -1.35]}, "with_spin_orbit": {"sizes_of_spin_moments_μB": {"Fe": 1.33}}, "without_it_on_the_same_k_points": {"sizes_of_spin_moments_μB": {"Fe": 1.33}}, "list_of_orders": [{"order": "the ground state's order (spins opposed in all of the Fe–Fe pairs at 4.20 Å)", "energy_meV_per_magnetic_atom": -47}, {"order": "spins opposed in 2/3 of the Fe–Fe pairs at 4.20 Å", "energy_meV_per_magnetic_atom": -38}, {"order": "spins opposed in 1/3 of the Fe–Fe pairs at 4.20 Å", "energy_meV_per_magnetic_atom": -33}, {"order": "spins opposed in half of the Fe–Fe pairs at 4.20 Å", "energy_meV_per_magnetic_atom": -29}, {"order": "parallel spins (1.1 μB on Fe)", "energy_meV_per_magnetic_atom": 0}]}, "structure": {"cell": {"a": 8.408}, "sites": [["Fe", "8c", 0.25, 0.25, 0.25], ["Bi", "2a", 0, 0, 0], ["As", "24g", 0, 0.1502, 0.3442]], "relaxed_in": "r²SCAN", "starting_structure": "a calculated one from the Alexandria database"}, "ground_state": {"method": "r²SCAN", "program": "dft", "energy_above_hull_meV_per_atom": 77}, "notes_on_the_results": {"notes": ["By their coarse meshes of k-points, the list's energies can be several meV off.", "Spins are opposed in all of the Fe–Fe pairs at 4.20 Å and in none at 5.95 Å. The spins form alternating (111) layers, 2.4 Å apart.", "This is the lowest state found from ten collinear starts. The list's distances and energies, per Fe, are from rougher runs with fewer k-points, on the structure relaxed from parallel spins. With the two compared states relaxed and with the full k-points, this state lies 51 meV per Fe below parallel spins. The list leaves out the state without moments, which lies at +141."]}}